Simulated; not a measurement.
{"formula": "YCuZnAs2", "space_group": "P3m1", "property": "phonon spectrum", "method": {"name": "harmonic phonons by finite displacements in r²SCAN", "program": "The DFT code for the forces and phonopy 4.13 for the interpolation, with our own scripts for the force constants and sums", "known_error": "In our tests of r²SCAN on insulators without moments, the highest optical frequency at Γ, without any longitudinal shift, was typically 1.3% from the measured one (91 crystals) and the entropy at 298 K 1.2% (62), with nine in ten within about 6 and 4%, but one soft polar mode was 30% too low."}, "notes": ["The force constants are from frozen waves at 8 distinct wavevectors, on a superlattice that is at least 13 Å across.", "The LO–TO splitting is from Born charges and ε∞ found by perturbation theory with r²SCAN.", "The optical frequencies at Γ are without the shift of the longitudinal modes.", "The sums over the modes are given whether or not the crystal survives to each temperature, and leave out anharmonicity and thermal expansion.", "An instability between the calculated wavevectors could be missed, as could a weak one to a uniform strain.", "The Debye temperature is that of a Debye spectrum with the same mean frequency, and can lie far from the usual one, which rests on the sound waves.", "The dispersion's lines are in the reciprocal axes of the conventional cell, and run from Γ up to the wave that doubles the primitive cell. A point with * is interpolated, which is least sure for the lowest branches, and can make a real mode imaginary. At ζ = 0 the longitudinal modes have their shift for that direction."], "caution": "The crystal's structure or ground state is in some doubt; see the notes after the results.", "values": {"has_imaginary_modes": false, "highest_frequency_cm-1": 247, "optical_frequencies_at_gamma_cm-1": [65, 65, 97, 120, 120, 162, 189, 189, 190, 202, 202, 218], "highest_longitudinal_frequency_at_gamma_cm-1": 238, "frequencies_at_zone_boundary_cm-1": {"A": [19, 19, 71, 71, 88, 116, 120, 120, 132, 190, 190, 202, 202, 202, 247], "L": [64, 68, 85, 86, 111, 117, 121, 130, 170, 187, 195, 208, 208, 212, 218], "M": [68, 77, 83, 88, 111, 123, 124, 124, 175, 184, 195, 207, 209, 216, 222]}, "dispersion_cm-1": {"(ζ, 0, 0)": {"ζ = 0": [0, 0, 0, 65, 65, 97, 120, 124, 162, 189, 190, 202, 202, 218, 229], "ζ = 1/8*": [22, 35, 58, 71, 79, 98, 120, 125, 163, 181, 190, 204, 205, 218, 229], "ζ = 1/4*": [52, 60, 78, 88, 98, 109, 120, 130, 159, 171, 193, 207, 208, 218, 228], "ζ = 3/8*": [68, 74, 82, 89, 101, 122, 122, 136, 160, 179, 195, 208, 209, 218, 224], "ζ = 1/2": [68, 77, 83, 88, 111, 123, 124, 124, 175, 184, 195, 207, 209, 216, 222]}, "(ζ, ζ, 0)": {"ζ = 0": [0, 0, 0, 65, 65, 97, 120, 124, 162, 189, 190, 202, 202, 218, 229], "ζ = 1/6": [56, 76, 84, 88, 96, 111, 122, 136, 155, 172, 196, 203, 210, 219, 228], "ζ = 1/4*": [73, 84, 87, 96, 110, 112, 125, 144, 162, 179, 195, 205, 211, 219, 224], "ζ = 1/3": [75, 85, 88, 104, 107, 122, 124, 151, 159, 180, 193, 209, 210, 217, 224], "ζ = 1/2": [68, 77, 83, 88, 111, 123, 124, 124, 175, 184, 195, 207, 209, 216, 222]}, "(0, 0, ζ)": {"ζ = 0": [0, 0, 0, 65, 65, 98, 120, 120, 177, 189, 189, 202, 202, 202, 238], "ζ = 1/8*": [7, 7, 31, 66, 66, 98, 120, 120, 173, 189, 189, 202, 202, 202, 239], "ζ = 1/4*": [13, 13, 60, 68, 68, 99, 120, 120, 162, 189, 189, 202, 202, 202, 243], "ζ = 3/8*": [17, 17, 70, 70, 82, 104, 120, 120, 146, 190, 190, 202, 202, 202, 246], "ζ = 1/2": [19, 19, 71, 71, 88, 116, 120, 120, 132, 190, 190, 202, 202, 202, 247]}}, "density_of_states": {"bin_width_cm-1": 20, "percent_of_modes": [0, 1, 2, 12, 14, 11, 10, 5, 8, 9, 21, 5, 0]}, "mean_frequency_cm-1": 144, "mean_frequency_by_element_cm-1": {"Y": 137, "Cu": 109, "Zn": 132, "As": 171}, "debye_temperature_of_the_mean_frequency_K": 277, "widest_gap_cm-1": 0, "zero_point_energy_meV_per_atom": 26.8, "vibrational_free_energy_meV_per_atom": {"50 K": 26, "100 K": 22, "200 K": 0, "298 K": -33, "600 K": -178, "1000 K": -429}, "vibrational_entropy_J_per_K_mol_atoms": {"50 K": 4.2, "100 K": 13.3, "200 K": 27.5, "298 K": 36.8, "600 K": 53.8, "1000 K": 66.4}, "isochoric_heat_capacity_J_per_K_mol_atoms": {"50 K": 8.7, "100 K": 17.4, "200 K": 22.6, "298 K": 23.8, "600 K": 24.7, "1000 K": 24.8}, "isochoric_specific_heat_at_298_K_J_per_g_K": 0.324, "mean_on_site_force_constant_N_per_m": {"Y": 109, "Cu": 51, "Zn": 79, "As": 143}, "rms_displacement_along_one_axis_at_298_K_Å": {"Y": 0.086, "Cu": 0.12, "Zn": 0.107, "As": 0.085}, "rms_displacement_along_one_axis_at_0_K_Å": {"Y": 0.04, "Cu": 0.053, "Zn": 0.048, "As": 0.04}, "rms_displacement_by_axis_at_298_K_Å": {"Y": {"c": 0.09, "perpendicular to c": 0.085}, "Cu": {"c": 0.137, "perpendicular to c": 0.111}, "Zn": {"c": 0.102, "perpendicular to c": 0.11}, "As": {"c": 0.086, "perpendicular to c": 0.084}}}, "structure": {"cell": {"a": 4.092, "c": 6.717}, "sites": [["Y", "1a", 0, 0, 0], ["Cu", "1b", "1/3", "2/3", 0.3427], ["Zn", "1c", "2/3", "1/3", 0.6059], ["As", "1b", "1/3", "2/3", 0.731], ["As", "1c", "2/3", "1/3", 0.2377]], "relaxed_in": "r²SCAN", "starting_structure": "a calculated one from the Materials Project"}, "ground_state": {"method": "r²SCAN", "program": "dft", "energy_above_hull_meV_per_atom": 9, "magnetic_order": "none"}, "notes_on_the_results": {"notes": ["The zone's boundary is listed only where a wave doubles the cell. The softest mode there has 40% of its kinetic energy on As, 21% on Y, 21% on Cu and 18% on Zn, and moves the atoms mostly perpendicular to c.", "The spectrum has no gap wider than 6 cm⁻¹.", "The remaining notes are on the crystal's structure and ground state.", "In r²SCAN, a gap as narrow as this crystal's is often half the real one, or less."]}, "run_times": {"this_property": ["r²SCAN single point, 11 runs (5 atoms, 648 k-points): 24 to 74 s each on 4 vCPUs (Intel Xeon), summing to 12 min.", "r²SCAN single point, 50 runs: from 10 s (10 atoms, 324 k-points) to 3.1 min (30 atoms, 108 k-points) on 16 vCPUs, summing to 43 min.", "r²SCAN DFPT permittivity and Born charges with their ground state (5 atoms, 450 k-points, 1,536-point k-mesh for the density and further k-points of its own for the field's response): 94 s on 16 vCPUs (AMD EPYC).", "phonopy, phonon spectrum and thermal properties from given force constants (5 atoms): 2 s on 4 vCPUs (AMD EPYC).", "phonopy, phonon density of states from given force constants (5 atoms): 1 s on 4 vCPUs (AMD EPYC).", "phonopy, phonon dispersion from given force constants (5 atoms): 1 s on 4 vCPUs (AMD EPYC).", "Together these used 13 vCPU-hours."]}}